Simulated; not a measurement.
{"material": "amorphous SiO₂/largely crystalline HfO₂ with an oxide layer of 75% C and 25% Dy", "family": "dipole layers between amorphous silica and largely crystalline hafnia", "design": {"dopant": "Dy", "codopant": "C", "share": 75}, "added_cations_1e14_per_cm2": {"C": 5.44, "Dy": 1.81}, "method": "Learned potentials made this structure. NEP89 quenched the two films, and PET-MAD relaxed them, and then, with every mass set to 25 u, melted the middle of the stack at 5000 K, held it at 3200 K for 4.5 ps, cooled it to 1400 K in 9 ps and then to 100 K, and relaxed it. r²SCAN in our DFT code at 500 eV (PAW, Γ point, dipole correction) then relaxed it for up to 12 steps, towards 0.12 eV/Å. Atoms tagged 0 stayed where the potentials put them, and those tagged 2 moved as one body. The undoped stacks' and crystalline oxides' values were calculated beforehand in our DFT code, with the same PAW files. A threshold shift is the vacuum step of a blank, which is the same stack with a layer of HfO₂, less this stack's. The learned potential is poor for open 4f shells, so it melted Y in place of Dy, and only the DFT relaxation tells the two apart. There Dy is trivalent, with its 4f electrons held in the core, so their levels are left out of the gap. In trials with C alone, no chain of bonds joined the silica to the hafnia in 12 of 16 cells. The shift of such a cell is that of two separate faces with the oxide between them, and not of a bonded gate stack. About half of the carbon was free CO₂.", "check_against_measurements": "This method missed its check: for six elements, differences between mean shifts were 0.32 V off, where 0.25 was allowed and predicting no change gives 0.44. That supports a large change's direction, and not its size. The other quantities are unchecked. No measured shift was compared for C. Measured with Dy alone, in other stacks: about −0.25 V from a 1 nm cap, of which an unknown share reached the interface (Van Elshocht et al., Journal of Vacuum Science and Technology B 27, 209, 2009).", "limits": "There is no silicon channel, gate metal or fixed charge, and the layer was put at the interface by hand. The potentials have no explicit long-range electrostatics. PET-MAD's energies favour large dipoles more than r²SCAN's do, so it probably exaggerates differences between layers. The slab's free faces can set its gap. The melt's height is fixed by an assumed volume for each oxide, which the added thickness mostly repeats.", "note": "This is one small glass. Its step scatters from glass to glass by 0.6 to 1.2 V, depending on the layer, so only the mean of many is a prediction. A state's shares are as our DFT code divides it among the atoms, and another division would give other shares.", "caution": "Some of these results are doubtful; see the notes after them.", "zero_of_the_shifts": "The blank only adds HfO₂ to HfO₂, which should shift nothing, yet its vacuum step lies 0.26 ± 0.05 V from that of the stack with no layer, for an unknown cause. So the zero of these shifts is unsure by about that much, and those from the blank were mostly more negative than the measured ones.", "r2SCAN": {"vacuum_step_hafnia_less_silica_eV": -0.998, "slab_gap_eV": 4.107, "highest_filled_state_shares": {"O": 0.93, "Si": 0.02, "Hf": 0.02, "C": 0.0, "Dy": 0.03}, "lowest_empty_state_shares": {"O": 0.42, "Si": 0.0, "Hf": 0.58, "C": 0.01, "Dy": 0.0}, "threshold_shift_V": -0.502, "largest_force_left_eV_per_angstrom": 0.47, "dopants": {"C": {"effective_coordination_number": 2.16, "oxygen_bond_angstrom": 1.181, "share_of_its_oxygens_on_Si": 0.0, "share_of_its_oxygens_on_Hf": 0.23}, "Dy": {"effective_coordination_number": 4.98, "oxygen_bond_angstrom": 2.242, "share_of_its_oxygens_on_Si": 0.18, "share_of_its_oxygens_on_Hf": 0.45}}, "Si_O_Si_bridges": 47, "oxygens_on_one_Si": 2, "O_O_bonds": 0}, "structure_from_the_learned_potentials": {"cell_angstrom": [10.5, 10.5, 30.0], "elements": "O Si O O O O Si O O O Si O O O Si O O Si O Si O Si O O O Si O Si Si O Si Si O O O O Si O O O O O Si O O O O O Si Si Si Si O O O O O O O O Si O O Si Si Si O O Si O Si O O Hf O Hf Hf Hf Hf O Hf O Hf Hf O O Hf O Hf O Hf O Hf O O Hf O O O Hf O Hf O O O O O O O O O O Hf O O O O O O O O O O O Hf Hf Hf O Hf O O Hf O O O O Hf O Hf O Hf O O O C C C O Dy O O O Dy O O O O C O O O O O O C C O", "tags": "01010000100110100100010101110100001000111101111011010101101111101001001111221122122112121211222211111221222112212122211112221221111212111222212111111111111111111111111", "positions_angstrom": [[2.121, 7.28, 5.152], [6.676, 9.061, 9.769], [10.264, 1.556, 7.887], [5.278, 3.12, 12.974], [2.691, 8.242, 7.642], [8.355, 8.876, 6.707], [4.831, 10.38, 6.036], [0.05, 10.174, 5.926], [7.889, 10.189, 9.799], [6.27, 8.581, 8.274], [0.687, 0.964, 6.663], [2.566, 9.524, 11.358], [1.543, 2.676, 9.763], [10.127, 7.461, 5.523], [1.072, 8.674, 11.228], [0.096, 8.623, 7.939], [5.405, 4.219, 6.302], [5.034, 5.131, 10.097], [1.073, 3.748, 7.492], [0.381, 2.865, 8.646], [3.674, 9.359, 5.457], [9.268, 3.032, 11.154], [3.021, 3.514, 5.629], [0.133, 10.066, 10.84], [0.8, 4.905, 5.168], [5.384, 4.172, 14.218], [6.535, 5.195, 13.666], [4.327, 2.649, 11.799], [0.868, 6.426, 5.736], [4.654, 3.558, 10.44], [1.425, 3.586, 5.917], [3.498, 0.993, 8.258], [4.831, 1.484, 5.562], [4.603, 10.494, 7.628], [8.81, 1.494, 11.339], [6.742, 6.724, 6.545], [9.913, 8.779, 6.477], [4.023, 2.496, 7.86], [3.327, 0.738, 9.769], [1.515, 5.041, 10.903], [8.483, 9.416, 12.209], [8.205, 4.012, 11.835], [6.857, 8.356, 6.789], [3.826, 6.14, 10.586], [1.854, 7.418, 12.169], [9.614, 3.405, 9.574], [6.296, 5.488, 11.012], [1.055, 6.288, 7.354], [2.308, 6.418, 11.008], [7.301, 5.296, 12.264], [1.317, 7.613, 8.244], [8.584, 7.866, 11.635], [0.813, 2.128, 5.514], [10.136, 7.732, 11.234], [2.126, 0.716, 7.406], [4.478, 1.024, 11.878], [2.762, 2.99, 12.11], [6.137, 9.443, 5.793], [7.441, 7.809, 10.469], [1.616, 7.512, 9.833], [3.919, 10.312, 10.944], [0.167, 3.133, 11.98], [6.036, 3.391, 15.47], [5.452, 5.758, 6.915], [9.006, 10.431, 11.01], [3.242, 7.932, 6.124], [4.287, 6.706, 6.308], [5.251, 9.454, 10.507], [4.372, 2.923, 6.317], [5.309, 5.519, 8.522], [1.537, 3.447, 11.196], [8.246, 6.589, 12.542], [4.203, 1.996, 20.485], [7.871, 5.734, 19.547], [2.594, 3.351, 22.827], [4.345, 4.766, 23.313], [4.281, 5.772, 19.375], [9.639, 3.091, 20.662], [4.344, 10.013, 23.326], [6.099, 5.878, 23.032], [6.098, 8.23, 20.746], [9.593, 3.348, 22.831], [0.844, 4.763, 23.313], [2.58, 8.321, 20.685], [9.549, 9.647, 19.154], [2.594, 0.626, 23.03], [9.603, 8.276, 20.7], [4.343, 8.639, 24.798], [0.709, 0.364, 19.392], [7.84, 3.39, 24.785], [4.523, 0.278, 19.46], [6.102, 6.81, 19.228], [9.595, 2.097, 24.415], [2.594, 8.6, 22.843], [4.341, 3.394, 24.784], [0.845, 10.011, 23.326], [0.93, 5.705, 17.293], [9.491, 6.922, 19.148], [0.774, 9.764, 21.139], [0.789, 5.764, 19.192], [1.692, 0.932, 14.097], [7.846, 4.763, 23.316], [0.844, 6.198, 24.844], [7.864, 9.728, 21.193], [4.345, 0.954, 24.843], [6.091, 3.353, 22.829], [6.092, 8.601, 22.843], [0.806, 4.446, 21.183], [7.852, 7.168, 21.037], [0.845, 0.953, 24.844], [0.847, 3.392, 24.783], [0.853, 7.237, 20.832], [2.595, 7.344, 24.422], [4.397, 4.491, 21.118], [7.85, 6.197, 24.846], [9.594, 0.62, 23.035], [6.096, 0.626, 23.032], [4.319, 7.251, 20.968], [4.356, 5.145, 17.449], [9.528, 1.614, 19.181], [6.911, 7.699, 15.936], [9.596, 5.876, 23.028], [9.592, 8.597, 22.841], [4.344, 6.199, 24.842], [6.12, 3.057, 20.7], [7.843, 10.011, 23.328], [6.095, 2.101, 24.413], [7.821, 4.458, 21.175], [2.568, 3.266, 20.781], [7.827, 1.934, 21.0], [7.179, 0.158, 15.235], [2.595, 2.102, 24.412], [4.42, 9.762, 21.198], [2.593, 5.878, 23.028], [2.525, 4.385, 19.199], [6.224, 1.622, 19.008], [7.881, 0.46, 19.601], [7.845, 0.952, 24.848], [9.596, 7.344, 24.422], [0.845, 8.639, 24.798], [6.096, 7.346, 24.424], [9.839, 7.588, 15.186], [7.84, 8.638, 24.799], [6.171, 9.608, 19.213], [2.788, 1.734, 17.319], [8.32, 0.188, 15.042], [8.949, 3.652, 15.828], [2.656, 6.97, 19.114], [2.592, 4.968, 16.161], [1.05, 1.942, 20.59], [2.622, 9.888, 19.299], [6.253, 4.256, 19.125], [5.341, 3.158, 17.36], [1.644, 1.337, 17.67], [3.899, 1.109, 17.62], [9.468, 0.23, 14.88], [7.702, 5.882, 17.135], [1.413, 2.007, 14.403], [8.689, 2.782, 16.556], [2.996, 2.805, 16.664], [3.979, 4.862, 14.518], [1.134, 3.086, 14.741], [9.543, 4.419, 19.216], [1.276, 6.436, 14.658], [0.296, 6.998, 14.949], [7.303, 6.802, 16.523], [9.218, 4.514, 15.11]]}, "structure_after_r2SCAN": {"cell_angstrom": [10.5, 10.5, 30.0], "elements": "O Si O O O O Si O O O Si O O O Si O O Si O Si O Si O O O Si O Si Si O Si Si O O O O Si O O O O O Si O O O O O Si Si Si Si O O O O O O O O Si O O Si Si Si O O Si O Si O O Hf O Hf Hf Hf Hf O Hf O Hf Hf O O Hf O Hf O Hf O Hf O O Hf O O O Hf O Hf O O O O O O O O O O Hf O O O O O O O O O O O Hf Hf Hf O Hf O O Hf O O O O Hf O Hf O Hf O O O C C C O Dy O O O Dy O O O O C O O O O O O C C O", "tags": "01010000100110100100010101110100001000111101111011010101101111101001001111221122122112121211222211111221222112212122211112221221111212111222212111111111111111111111111", "positions_angstrom": [[2.121, 7.28, 5.152], [6.687, 9.036, 9.775], [10.264, 1.556, 7.887], [5.321, 3.048, 12.998], [2.691, 8.242, 7.642], [8.355, 8.876, 6.707], [4.831, 10.38, 6.036], [0.05, 10.174, 5.926], [7.893, 10.171, 9.813], [6.27, 8.581, 8.274], [0.687, 0.964, 6.663], [2.577, 9.482, 11.373], [1.557, 2.644, 9.748], [10.127, 7.461, 5.523], [1.081, 8.629, 11.244], [0.096, 8.623, 7.939], [5.405, 4.219, 6.302], [5.065, 5.117, 10.111], [1.073, 3.748, 7.492], [0.381, 2.865, 8.646], [3.674, 9.359, 5.457], [9.317, 3.013, 11.164], [3.021, 3.514, 5.629], [0.143, 10.017, 10.858], [0.8, 4.905, 5.168], [5.538, 3.987, 14.319], [6.669, 5.028, 13.746], [4.378, 2.615, 11.804], [0.868, 6.426, 5.736], [4.707, 3.537, 10.45], [1.425, 3.586, 5.917], [3.498, 0.993, 8.258], [4.831, 1.484, 5.562], [4.603, 10.494, 7.628], [8.855, 1.474, 11.325], [6.742, 6.724, 6.545], [9.913, 8.779, 6.477], [4.023, 2.496, 7.86], [3.325, 0.686, 9.761], [1.559, 5.001, 10.876], [8.487, 9.389, 12.211], [8.267, 4.01, 11.828], [6.857, 8.356, 6.789], [3.852, 6.12, 10.595], [1.866, 7.365, 12.177], [9.641, 3.412, 9.588], [6.303, 5.462, 11.073], [1.055, 6.288, 7.354], [2.328, 6.388, 11.0], [7.334, 5.251, 12.309], [1.317, 7.613, 8.244], [8.59, 7.837, 11.646], [0.813, 2.128, 5.514], [10.144, 7.685, 11.258], [2.126, 0.716, 7.406], [4.509, 0.987, 11.854], [2.81, 2.958, 12.099], [6.137, 9.443, 5.793], [7.468, 7.782, 10.455], [1.625, 7.485, 9.832], [3.925, 10.271, 10.942], [0.221, 3.095, 11.986], [6.201, 3.115, 15.501], [5.452, 5.758, 6.915], [9.02, 10.404, 11.018], [3.242, 7.932, 6.124], [4.287, 6.706, 6.308], [5.259, 9.407, 10.512], [4.372, 2.923, 6.317], [5.309, 5.519, 8.522], [1.581, 3.41, 11.186], [8.211, 6.593, 12.581], [4.657, 1.414, 20.82], [8.309, 5.169, 19.829], [3.047, 2.756, 23.086], [4.797, 4.17, 23.572], [4.743, 5.202, 19.641], [10.091, 2.521, 20.917], [4.797, 9.417, 23.586], [6.551, 5.282, 23.292], [6.539, 7.677, 21.001], [10.046, 2.752, 23.09], [1.297, 4.167, 23.572], [3.042, 7.764, 20.931], [10.007, 9.09, 19.413], [3.047, 0.03, 23.29], [10.046, 7.715, 20.958], [4.796, 8.043, 25.058], [1.168, -0.195, 19.644], [8.293, 2.794, 25.045], [4.957, -0.248, 19.715], [6.55, 6.262, 19.479], [10.048, 1.501, 24.674], [3.046, 8.004, 23.102], [4.794, 2.798, 25.043], [1.298, 9.415, 23.586], [1.322, 5.248, 17.561], [9.918, 6.36, 19.42], [1.237, 9.196, 21.388], [1.222, 5.216, 19.463], [1.724, 0.929, 14.17], [8.299, 4.168, 23.576], [1.297, 5.602, 25.103], [8.314, 9.146, 21.446], [4.798, 0.359, 25.103], [6.544, 2.757, 23.088], [6.545, 8.005, 23.103], [1.265, 3.869, 21.436], [8.288, 6.593, 21.304], [1.298, 0.357, 25.104], [1.3, 2.796, 25.043], [1.306, 6.676, 21.077], [3.047, 6.748, 24.682], [4.84, 3.921, 21.367], [8.303, 5.601, 25.106], [10.047, 0.024, 23.295], [6.549, 0.03, 23.292], [4.772, 6.673, 21.23], [4.82, 4.575, 17.704], [9.975, 1.057, 19.442], [6.909, 7.121, 16.355], [10.048, 5.28, 23.288], [10.045, 8.001, 23.101], [4.797, 5.603, 25.102], [6.565, 2.484, 20.946], [8.296, 9.415, 23.588], [6.548, 1.505, 24.673], [8.267, 3.876, 21.429], [3.022, 2.703, 21.032], [8.274, 1.359, 21.262], [6.974, -0.113, 15.767], [3.048, 1.506, 24.672], [4.859, 9.188, 21.44], [3.046, 5.282, 23.287], [2.969, 3.808, 19.424], [6.66, 1.073, 19.278], [8.323, -0.098, 19.869], [8.298, 0.356, 25.108], [10.049, 6.748, 24.682], [1.297, 8.043, 25.058], [6.549, 6.751, 24.683], [10.12, 7.077, 15.565], [8.292, 8.042, 25.059], [6.603, 9.062, 19.472], [3.174, 1.305, 17.549], [8.034, 0.085, 15.324], [8.743, 3.054, 16.135], [3.124, 6.411, 19.371], [2.996, 4.49, 16.486], [1.515, 1.373, 20.834], [3.08, 9.333, 19.523], [6.686, 3.704, 19.374], [5.846, 2.66, 17.512], [2.058, 0.861, 17.936], [4.315, 0.822, 17.982], [9.103, 0.3, 14.921], [8.055, 5.366, 17.352], [1.58, 2.019, 14.511], [8.352, 2.411, 17.044], [3.317, 2.271, 16.738], [4.179, 4.707, 14.717], [1.428, 3.116, 14.878], [9.988, 3.853, 19.478], [1.633, 6.092, 14.959], [0.621, 6.568, 15.292], [7.465, 6.25, 16.855], [9.187, 3.672, 15.27]]}, "notes_on_the_results": {"known_limit": "Where our DFT code holds a lanthanide's 4f shell in the core, it uses pslibrary's PAW files with an added f projector. That projector was set by agreement with VASP, so a repeat in VASP isn't wholly independent. "}, "run_times": ["melt and quench of 2 cells with the learned potential PET-MAD, 64 runs (167 atoms): 2,157 to 5,094 s each on 4 vCPUs (AMD EPYC, Intel Xeon).", "r²SCAN relaxation in our DFT code, 122 runs (167 atoms): 182 to 1,385 s each on 16 vCPUs (AMD EPYC, Intel Xeon).", "HSE06 single point in our DFT code, 4 runs (167 atoms): 470 to 719 s each on 16 vCPUs (AMD EPYC).", "r²SCAN relaxation in our DFT code (167 atoms): 643 s on 16 vCPUs (AMD EPYC)."]}